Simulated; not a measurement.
{"formula": "AcBiTiO6", "space_group": "P-31c", "property": "orbital make-up of the electronic states", "method": {"name": "r²SCAN, with Löwdin's projections of the states", "program": "our DFT code", "known_error": "In our tests on 61 crystals, our DFT code and VASP agreed within 0.05 eV on a centre and 1 point on a share nine times in ten, but another choice of orbitals often changes a share by 10 to 60% of itself, and typically moves a centre by 0.1 eV, or by 0.3 for an early metal's d and 0.7 for a metal's p."}, "notes": ["Our DFT code projects the states on free atoms' orbitals, made orthogonal by Löwdin's method, and our own script averages over energy, so counts and shares are approximate.", "A shell's centre is the mean energy of the middle 80% of its filled states, over all its element's atoms, and its marks are the means around their 10% and 90% points. Its count includes its share of the bonds, so a formally empty shell has one too.", "What a shell has below the lowest energy that is counted, as in the 2s bands of N, O and F, is left out, so its count can be short.", "Energies are from the valence-band top, and states are counted down to −12 eV, or −17 for Bi 6s. A shell may have gaps between its marks, so its centre is a mean and needn't be a level. Weight in a distant band can pull a mark far out, and the centre too.", "The shares of the highest filled and the lowest empty state are means over any states that are degenerate with them. Those within 0.3 eV can differ, since a flatter band nearby can outweigh that state.", "The rest of the states lies in shells that aren't named, such as most elements' outer s, or in no orbital, as between the atoms. Most metals' empty p shells aren't projected on, so their neighbours' counts and shares take in part of that weight.", "The d shell of Ac is wide enough to take in part of the neighbours' states, so its weight in the filled states can be too high.", "The f shell of Ac is empty in the free atom, so its count is mixed in from other states, and its weight in the filled states depends much on the projection.", "These states are calculated without spin–orbit coupling, which would split Bi 6p.", "The remaining notes are on the crystal's structure and ground state.", "The gap in r²SCAN is typically 20 to 30% too narrow, by our tests."], "structure": {"cell": {"a": 5.389, "c": 10.711}, "sites": [["Bi", "2c", "1/3", "2/3", 0.25], ["Ac", "2b", 0, 0, 0], ["Ti", "2d", "2/3", "1/3", 0.25], ["O", "12i", 0.0171, 0.3858, 0.6442]], "relaxed_in": "r²SCAN", "starting_structure": "a calculated one from the Alexandria database"}, "values": {"filled_shells": {"Bi 6s": {"electrons_per_atom": 1.0, "centre_eV": -8.05, "lower_mark_eV": -8.6, "upper_mark_eV": -7.2}, "Bi 6p": {"electrons_per_atom": 1.1, "centre_eV": -3.66, "lower_mark_eV": -4.1, "upper_mark_eV": -2.0}, "Ac 6d": {"electrons_per_atom": 0.9, "centre_eV": -2.17, "lower_mark_eV": -4.0, "upper_mark_eV": -0.7}, "Ac 5f": {"electrons_per_atom": 0.4, "centre_eV": -1.59, "lower_mark_eV": -4.5, "upper_mark_eV": -0.3}, "Ti 3d": {"electrons_per_atom": 1.9, "centre_eV": -2.51, "lower_mark_eV": -4.0, "upper_mark_eV": -1.1}, "O 2p": {"electrons_per_atom": 4.9, "centre_eV": -1.62, "lower_mark_eV": -4.0, "upper_mark_eV": -0.2}}, "shares_within_0.3_eV_of_the_valence_band_top_percent": {"O 2p": 95, "Ac 5f": 1, "Ac 6d": 1, "Ti 3d": 1, "the rest": 3}, "shares_within_0.3_eV_of_the_conduction_band_bottom_percent": {"O 2p": 36, "Ti 3d": 28, "Bi 6s": 24, "Ac 5f": 1, "Ac 6d": 1, "the rest": 11}, "shares_of_the_highest_filled_state_percent": {"O 2p": 96, "Ac 6d": 1, "the rest": 2}, "shares_of_the_lowest_empty_state_percent": {"O 2p": 33, "Ti 3d": 26, "Bi 6s": 22, "Ac 6d": 1, "the rest": 18}}, "ground_state": {"method": "r²SCAN", "program": "our DFT code", "energy_above_hull_meV_per_atom": 39, "magnetic_order": "none"}, "run_times": {"this_property": ["Our DFT code, r²SCAN single point with density of states (18 atoms, 108 k-points, 864-point k-mesh for the density of states): 15 s on 16 vCPUs (AMD EPYC)."]}}